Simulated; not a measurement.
{"formula": "Ba2AlSbSe5", "space_group": "Cmc2_1", "property": "phonon spectrum", "method": {"name": "harmonic phonons by finite displacements in r²SCAN+rVV10", "program": "The DFT code for the forces and phonopy 4.13 for the dynamical matrices, with our own scripts for the force constants, their interpolation and the sums", "known_error": "In our tests of r²SCAN on insulators without moments, the highest optical frequency at Γ, without any longitudinal shift, was typically 1.3% from the measured one (91 crystals) and the entropy at 298 K 1.2% (62), with nine in ten within about 6 and 4%, but one soft polar mode was 30% too low. Those tests had phonopy's usual interpolation, and not this one, which hasn't been tested against measurement. It's least sure for the softest sound waves, which it can make too stiff or too soft, and so for the displacements, above all in layers, chains or molecules."}, "notes": ["The force constants are from frozen waves at 6 distinct wavevectors, on a superlattice that is at least 8 Å across.", "The LO–TO splitting is from Born charges and ε∞ found by perturbation theory with r²SCAN.", "The optical frequencies at Γ are without the shift of the longitudinal modes.", "On a superlattice under 10 Å across the displacements may be off by 5% or more, since it has few of the long waves on which they rest.", "The sums over the modes are given whether or not the crystal survives to each temperature, and leave out anharmonicity and thermal expansion.", "An instability between the calculated wavevectors could be missed, as could a weak one to a uniform strain.", "The Debye temperature is that of a Debye spectrum with the same mean frequency, and can lie far from the usual one, which rests on the sound waves.", "Wavevectors q are in the reciprocal axes of the conventional cell. After ≡ comes the shortest equivalent one.", "The values leave out spin–orbit coupling.", "The remaining notes are on the crystal's structure and ground state.", "The gap in r²SCAN+rVV10 is typically 20 to 30% too narrow, by our tests."], "structure": {"cell": {"a": 4.199, "b": 18.597, "c": 13.451}, "sites": [["Ba", "4a", 0, 0.1157, 0], ["Ba", "4a", 0, 0.1297, 0.3587], ["Al", "4a", 0, 0.4472, 0.2663], ["Sb", "4a", 0, 0.2039, 0.6548], ["Se", "4a", 0, 0.0251, 0.6747], ["Se", "4a", 0, 0.291, 0.0149], ["Se", "4a", 0, 0.3207, 0.3102], ["Se", "4a", 0, 0.3435, 0.6776], ["Se", "4a", 0, 0.494, 0.9211]], "relaxed_in": "r²SCAN+rVV10", "starting_structure": "a calculated one from the Alexandria database"}, "values": {"has_imaginary_modes": false, "highest_frequency_cm-1": 393, "optical_frequencies_at_gamma_cm-1": [25, 25, 27, 41, 44, 49, 57, 59, 64, 65, 66, 68, 69, 75, 77, 82, 85, 85, 91, 92, 94, 108, 112, 114, 118, 118, 120, 123, 125, 126, 131, 134, 135, 138, 138, 146, 149, 154, 162, 163, 179, 181, 182, 197, 198, 261, 262, 332, 339, 382, 392], "highest_longitudinal_frequency_at_gamma_cm-1": 393, "frequencies_at_zone_boundary_cm-1": {"q = (0, 0, 1/2)": [21, 21, 21, 21, 37, 37, 38, 38, 45, 45, 59, 59, 63, 63, 74, 74, 79, 79, 82, 82, 89, 89, 96, 96, 109, 109, 115, 115, 121, 121, 124, 124, 129, 129, 136, 136, 137, 137, 151, 151, 159, 159, 178, 178, 186, 186, 198, 198, 262, 262, 335, 335, 391, 391], "q = (1, 0, 0) ≡ (0, 1, 0)": [24, 26, 26, 32, 36, 37, 40, 40, 45, 53, 58, 64, 65, 66, 67, 70, 73, 81, 81, 85, 87, 88, 91, 94, 104, 109, 116, 117, 119, 123, 124, 127, 128, 132, 133, 135, 137, 142, 149, 151, 159, 159, 166, 177, 183, 183, 205, 212, 261, 262, 341, 344, 381, 390], "q = (1, 0, 1/2) ≡ (0, 1, 1/2)": [25, 25, 26, 26, 42, 42, 46, 46, 52, 52, 54, 54, 61, 61, 72, 72, 79, 79, 81, 81, 89, 89, 90, 90, 107, 107, 116, 116, 120, 120, 122, 122, 130, 130, 137, 137, 142, 142, 151, 151, 158, 158, 173, 173, 182, 182, 208, 208, 262, 262, 340, 340, 387, 387], "q = (1/2, 1/2, 1/2)": [26, 26, 49, 49, 54, 54, 64, 64, 67, 67, 75, 75, 76, 76, 84, 84, 87, 87, 88, 88, 100, 100, 107, 107, 115, 115, 120, 120, 123, 123, 125, 125, 140, 140, 142, 142, 144, 144, 147, 147, 153, 153, 157, 157, 183, 183, 194, 194, 306, 306, 314, 314, 367, 367], "q = (1/2, 1/2, 0)": [27, 30, 48, 50, 55, 58, 61, 64, 66, 66, 70, 74, 77, 77, 85, 85, 86, 88, 89, 92, 97, 105, 107, 108, 109, 112, 117, 118, 122, 127, 128, 128, 139, 140, 141, 142, 144, 145, 146, 147, 151, 154, 156, 158, 182, 183, 194, 194, 306, 306, 312, 317, 366, 368]}, "dispersion_cm-1": {"(ζ, 0, 0)": {"ζ = 0": [0, 0, 0, 25, 27, 41, 44, 49, 57, 59, 61, 64, 65, 66, 69, 75, 77, 82, 84, 85, 91, 92, 94, 101, 108, 112, 115, 118, 118, 120, 123, 125, 126, 131, 134, 138, 138, 146, 149, 154, 162, 163, 168, 179, 181, 183, 197, 198, 261, 288, 332, 339, 382, 392], "ζ = 1/2*": [28, 29, 48, 50, 55, 57, 62, 63, 66, 68, 69, 73, 78, 78, 83, 84, 85, 87, 90, 94, 98, 105, 107, 108, 108, 112, 116, 118, 122, 126, 128, 128, 139, 140, 142, 143, 144, 145, 146, 146, 152, 154, 156, 158, 182, 183, 193, 194, 306, 306, 312, 317, 366, 368], "ζ = 1": [24, 26, 26, 32, 36, 37, 40, 40, 45, 53, 58, 64, 65, 66, 67, 70, 73, 81, 81, 85, 87, 88, 91, 94, 104, 109, 116, 117, 119, 123, 124, 127, 128, 132, 133, 135, 137, 142, 149, 151, 159, 159, 166, 177, 183, 183, 205, 212, 261, 262, 341, 344, 381, 390]}, "(0, ζ, 0)": {"ζ = 0": [0, 0, 0, 25, 25, 27, 41, 45, 56, 57, 59, 64, 65, 66, 68, 69, 75, 78, 82, 85, 86, 92, 93, 94, 108, 112, 115, 118, 119, 120, 123, 125, 126, 134, 135, 136, 138, 138, 146, 154, 160, 162, 163, 181, 182, 183, 197, 211, 261, 262, 339, 345, 382, 393], "ζ = 1/2*": [16, 18, 24, 28, 28, 32, 40, 44, 50, 52, 58, 61, 66, 67, 71, 72, 74, 80, 81, 82, 86, 90, 93, 94, 106, 110, 115, 117, 119, 123, 124, 125, 126, 134, 134, 135, 137, 140, 147, 153, 159, 161, 165, 179, 182, 183, 201, 212, 261, 262, 340, 344, 382, 392], "ζ = 1": [24, 26, 26, 32, 36, 37, 40, 40, 45, 53, 58, 64, 65, 66, 67, 70, 73, 81, 81, 85, 87, 88, 91, 94, 104, 109, 116, 117, 119, 123, 124, 127, 128, 132, 133, 135, 137, 142, 149, 151, 159, 159, 166, 177, 183, 183, 205, 212, 261, 262, 341, 344, 381, 390]}, "(0, 0, ζ)": {"ζ = 0": [0, 0, 0, 25, 25, 28, 41, 44, 49, 57, 59, 65, 65, 68, 69, 72, 77, 78, 82, 85, 85, 91, 94, 96, 108, 112, 116, 118, 118, 120, 123, 126, 127, 131, 134, 135, 138, 139, 149, 154, 154, 163, 178, 179, 183, 188, 197, 198, 261, 262, 332, 339, 389, 392], "ζ = 1/4*": [11, 14, 20, 24, 27, 28, 40, 44, 49, 50, 59, 60, 65, 67, 71, 73, 76, 80, 83, 84, 85, 93, 93, 96, 108, 112, 115, 117, 119, 121, 123, 126, 127, 132, 133, 136, 138, 138, 150, 153, 156, 162, 178, 178, 184, 187, 197, 198, 261, 262, 333, 338, 390, 392], "ζ = 1/2": [21, 21, 21, 21, 37, 37, 38, 38, 45, 45, 59, 59, 63, 63, 74, 74, 79, 79, 82, 82, 89, 89, 96, 96, 109, 109, 115, 115, 121, 121, 124, 124, 129, 129, 136, 136, 137, 137, 151, 151, 159, 159, 178, 178, 186, 186, 198, 198, 262, 262, 335, 335, 391, 391]}}, "density_of_states": {"bin_width_cm-1": 20, "percent_of_modes": [0, 4, 11, 13, 13, 13, 12, 13, 4, 5, 1, 0, 0, 1, 1, 3, 2, 0, 3, 1]}, "mean_frequency_cm-1": 132, "mean_frequency_by_element_cm-1": {"Ba": 86, "Al": 292, "Sb": 101, "Se": 124}, "debye_temperature_of_the_mean_frequency_K": 253, "widest_gap_cm-1": 49, "branch_groups": [{"branches": 48, "range_cm-1": [0, 212], "kinetic_energy_percent": {"Se": 61, "Ba": 25, "Sb": 12}}, {"branches": 4, "range_cm-1": [261, 345], "kinetic_energy_percent": {"Al": 84, "Se": 15}}, {"branches": 2, "range_cm-1": [366, 393], "kinetic_energy_percent": {"Al": 83, "Se": 17}}], "zero_point_energy_meV_per_atom": 24.5, "vibrational_free_energy_meV_per_atom": {"50 K": 23, "100 K": 17, "200 K": -9, "298 K": -46, "600 K": -205, "1000 K": -474}, "vibrational_entropy_J_per_K_mol_atoms": {"50 K": 6.8, "100 K": 17.3, "200 K": 31.8, "298 K": 41.1, "600 K": 58.1, "1000 K": 70.8}, "isochoric_heat_capacity_J_per_K_mol_atoms": {"50 K": 11.2, "100 K": 18.5, "200 K": 22.7, "298 K": 23.9, "600 K": 24.7, "1000 K": 24.8}, "isochoric_specific_heat_at_298_K_J_per_g_K": 0.262, "mean_on_site_force_constant_N_per_m": {"Ba": 70, "Al": 150, "Sb": 95, "Se": 86}, "rms_displacement_along_one_axis_at_298_K_Å": {"Ba": 0.113, "Al": 0.105, "Sb": 0.13, "Se": 0.114}, "rms_displacement_along_one_axis_at_0_K_Å": {"Ba": 0.041, "Al": 0.053, "Sb": 0.044, "Se": 0.046}, "rms_displacement_by_axis_at_298_K_Å": {"Ba": {"a": 0.094, "b": 0.125, "c": 0.117}, "Al": {"a": 0.097, "b": 0.105, "c": 0.113}, "Sb": {"a": 0.135, "b": 0.111, "c": 0.141}, "Se": {"a": 0.109, "b": 0.116, "c": 0.116}}}, "ground_state": {"method": "r²SCAN+rVV10", "program": "dft", "energy_above_hull_meV_per_atom": 13, "magnetic_order": "none"}, "notes_on_the_results": {"notes": ["For the interpolation, each force constant, apart from the dipoles' part, which is summed by Ewald's method, is shared among its pair's periodic images, with weights that fall as the seventh power of their distance, and the shares are then adjusted to meet Born and Huang's conditions of rotational invariance and zero stress. That leaves the modes at the superlattice's own wavevectors as they were calculated.", "The zone's boundary is listed only where a wave doubles the cell. The softest mode there has 75% of its kinetic energy on Sb, 14% on Se and 10% on Ba, and moves the atoms mostly along a. Sb moves furthest.", "The dispersion's lines are in the reciprocal axes of the conventional cell, and run from Γ up to the wave that doubles the primitive cell. A point with * is interpolated, which is least sure for the lowest branches, and can make a real mode imaginary, or an imaginary one real. At ζ = 0 the longitudinal modes have their shift for that direction. On a superlattice under 10 Å across, a low mode with * can be off by half or more, as one was in our test of HfVGe."]}, "run_times": {"this_property": ["r²SCAN+rVV10 single point, 145 runs: from 23 s (18 atoms, 64 k-points) to 2.4 min (36 atoms, 32 k-points) on 16 vCPUs, summing to 2.9 h.", "r²SCAN DFPT permittivity and Born charges with their ground state (18 atoms, 40 k-points, further k-points of its own for the field's response): 2.3 min on 16 vCPUs (Intel Xeon).", "phonopy, phonon spectrum and thermal properties from given force constants (18 atoms): 4 s on 4 vCPUs (AMD EPYC).", "phonopy, phonon spectrum and thermal properties from given force constants (18 atoms): 27 s on 1 vCPU (Intel Xeon).", "phonopy, phonon density of states from given force constants (18 atoms): 7 s on 1 vCPU (Intel Xeon).", "phonopy, phonon dispersion from given force constants (18 atoms): 1 s on 1 vCPU (Intel Xeon).", "Together these used 47 vCPU-hours."]}}